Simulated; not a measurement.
{"formula": "K2MnBr4Cl2", "space_group": "C2/m", "property": "refractive index and optical absorption", "method": {"name": "r²SCAN+U+rVV10 by independent particles, moved to HSE06's gap, without excitons, local fields, phonons or spin–orbit coupling", "program": "dft", "known_error": "We have no test on magnets, and in our tests on 54 other crystals with direct gaps over 1.2 eV, it missed the refractive index measured below the gap by 3% on average."}, "notes": ["HSE06 can hold up moments and open a false gap in a compound that is really a metal, as many with one d electron or a mixed valence are.", "The onsets share the error of HSE06's gap. In our tests on 44 magnetic insulators of 3d metals, HSE06 missed the measured gap, mostly an edge of absorption, by 0.7 eV on average, and was usually too wide.", "The remaining notes are on the crystal's structure and ground state.", "In our tests on five chlorides and bromides, the gap in r²SCAN with a U was up to 1.5 eV too narrow.", "r²SCAN+U+rVV10 can choose the wrong magnetic order, or give one to a crystal that really has none."], "caution": "Some of these results are doubtful; see the notes after them.", "values": {"refractive_index_at_long_wavelengths": 2.24, "electronic_permittivity": 5.04, "refractive_index_at_589_nm": 3.0, "refractive_index_at_589_nm_by_polarisation": {"at 13° from c": 2.87, "at 26° from a": 2.79, "at 8° from b": 3.36}, "birefringence_at_long_wavelengths": 0.267, "birefringence_at_589_nm": 0.57, "abbe_number": null, "onset_of_direct_absorption_at_1_per_μm_eV": 1.67, "onset_above_band_gap_eV": 0.46, "onset_of_direct_absorption_at_10_per_μm_eV": 1.86, "direct_absorption_at_589_nm_per_μm": 24, "efficiency_of_an_ideal_solar_cell_0.5_μm_thick_by_direct_absorption_percent": 19.7}, "structure": {"cell": {"a": 12.07, "b": 7.119, "c": 7.27, "beta": 127.26}, "sites": [["K", "4i", 0.2483, 0, 0.7691], ["Mn", "2a", 0, 0, 0], ["Br", "8j", 0.0234, 0.2446, 0.2638], ["Cl", "4i", 0.2357, 0, 0.1958]], "relaxed_in": "r²SCAN+U+rVV10 (U = 1.7 eV on Mn)", "starting_structure": "a calculated one, made by putting other elements into a structure from the Materials Project or the Crystallography Open Database and relaxing it with the learned potential PET-OMat"}, "ground_state": {"method": "r²SCAN+U+rVV10", "program": "dft", "energy_above_hull_meV_per_atom": 60, "magnetic_order": "antiferromagnetic"}, "notes_on_the_results": {"notes": ["Every transition is moved up by 0.77 eV, which makes the least direct gap 1.43 eV, as in HSE06. The band gap in HSE06 is 1.21 eV, and without phonons nothing is absorbed between the two.", "The transition across r²SCAN+U+rVV10's least direct gap is forbidden or nearly so: its Kane energy 2|p|²/m is under 0.01 eV. The first transition at that point whose mean Kane energy is 1 eV or more lies 2.71 eV higher.", "Some polarisation reaches 1 per μm at 1.65 eV, and at 1.80 eV all of them do, a spread of 0.15 eV. The first polarisation lies at 6° from c and the last nearly perpendicular to the bc plane, 86° apart.", "Up to 8 eV, the mean ε₂, smoothed by 0.1 eV, has peaks of 7.7 at 2.2 eV, 5.7 at 4.4 eV and 1.4 at 6.7 eV.", "Light of 589 nm lies above the direct gap, so the index there is the real part of a complex one, which we haven't tested and which can change fast with the wavelength. The mean index doesn't rise from 656 nm to 486, where it is 3.04 and 1.37, so it has no Abbe number.", "Sunlight (AM1.5G) offers 39.4 mA/cm² above the band gap of 1.21 eV, of which a film 500 nm thick on a mirror, with no reflection at its front, absorbs 23.7 by direct transitions. With only the radiative loss of a perfect absorber with that gap, a film's efficiency would be 19.7%. That is as uncertain as the absorption near the edge.", "The shift exceeds the gap that it corrects, so the strength of the absorption near the edge is uncertain. Where that absorption is strong, the index is uncertain too, even at long wavelengths. In a magnet one shift for all transitions is crude, and those within an ion's own shell, which colour many such crystals, are missing."]}, "run_times": {"this_property": ["HSE06 single point with band energies (18 atoms, 18 k-points, bands at 6 k-points, spin-polarised): 55 s on 16 vCPUs (Intel Xeon).", "r²SCAN+U+rVV10 single point with independent-particle optics (18 atoms, 80 k-points, 40-point k-mesh for the optics, 174 bands, k·p interpolation between the k-points, spin-polarised): 2.8 min on 16 vCPUs (Intel Xeon).", "r²SCAN+U+rVV10 single point with independent-particle optics (18 atoms, 80 k-points, 1 k-point for the optics, 38 empty bands, spin-polarised): 76 s on 16 vCPUs (Intel Xeon).", "Together these used 79 vCPU-minutes."]}}